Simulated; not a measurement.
{"formula": "Tl2U2HfSe6", "space_group": "C2/m", "property": "refractive index and optical absorption", "method": {"name": "r²SCAN+rVV10 by independent particles, moved to HSE06's gap, without excitons, local fields, phonons or spin–orbit coupling", "program": "dft", "known_error": "In our test on PbTe, whose gap spin–orbit coupling nearly closes, this method falsely made it a solar cell of 28% efficiency."}, "notes": ["Spin–orbit coupling, which is left out, splits a partly filled f shell, and may change the gap and this spectrum markedly.", "The onsets share the error of HSE06's gap. We have no test on such magnets, and in our tests on four magnetic dioxides of actinides HSE06 missed the measured gap by 0.3 eV on average.", "Coordinates of k are in the reciprocal axes of the conventional cell.", "The remaining notes are on the crystal's structure and ground state.", "A partly filled 5f shell has several states in r²SCAN, and a calculation can end in one that is up to 0.1 eV per atom above the lowest, with another gap and another ranking of the magnetic orders.", "The ground state's moments on uranium are the spins alone, without the orbital moments that spin–orbit coupling brings. The real moments on uranium, and their order, may be quite different, or they may vanish.", "r²SCAN puts the filled 5f levels of uranium too high and the empty ones too low, so the real gap may be much wider than r²SCAN's.", "With spin–orbit coupling a gap in r²SCAN+rVV10 is usually too narrow, so it needn't be nearer the real one than the gap without.", "r²SCAN+rVV10 can choose the wrong magnetic order, or give one to a crystal that really has none."], "caution": "Some of these results are doubtful; see the notes after them.", "values": {"refractive_index_at_long_wavelengths": 3.55, "electronic_permittivity": 12.9, "refractive_index_at_589_nm": 2.28, "refractive_index_at_589_nm_by_polarisation": {"at 22° from a": 1.93, "at 22° from b": 2.0, "perpendicular to the ab plane": 2.9}, "birefringence_at_long_wavelengths": 1.294, "birefringence_at_589_nm": 0.976, "abbe_number": null, "onset_of_direct_absorption_at_1_per_μm_eV": 0.83, "onset_above_band_gap_eV": 0.15, "onset_of_direct_absorption_at_10_per_μm_eV": 0.9, "direct_absorption_at_589_nm_per_μm": 13, "efficiency_of_an_ideal_solar_cell_0.5_μm_thick_by_direct_absorption_percent": 19.4}, "structure": {"cell": {"a": 7.105, "b": 12.203, "c": 8.078, "beta": 107.58}, "sites": [["Tl", "4g", 0, 0.1723, 0], ["U", "4h", 0, 0.3332, 0.5], ["Hf", "2c", 0, 0, 0.5], ["Se", "4i", 0.237, 0, 0.2928], ["Se", "8j", 0.2273, 0.1543, 0.7056]], "relaxed_in": "r²SCAN+rVV10", "starting_structure": "a calculated one from the Alexandria database"}, "ground_state": {"method": "r²SCAN+rVV10", "program": "dft", "energy_above_hull_meV_per_atom": 44, "magnetic_order": "ferromagnetic", "kind_of_order_is_decided_in_this_method": false}, "notes_on_the_results": {"notes": ["Spin–orbit coupling takes much of r²SCAN+rVV10's gap, so this spectrum, which lacks it, may be far from the real one.", "Every transition is moved up by 0.62 eV, which makes the least direct gap 0.83 eV, as in HSE06. The band gap in HSE06 is 0.68 eV, and without phonons nothing is absorbed between the two.", "The transition across r²SCAN+rVV10's least direct gap, at the zone-boundary point k = (0, 1, 0), is weak: its Kane energy 2|p|²/m is 0.56 eV, as a mean over polarisations. The first transition at that point whose mean Kane energy is 1 eV or more lies 2.75 eV higher. But absorption is strong just above that gap, so the transition across the least direct gap doesn't describe the edge.", "Some polarisation reaches 1 per μm at 0.83 eV, and at 1.32 eV all of them do, a spread of 0.49 eV. The first polarisation lies at 3° from b and the last perpendicular to the ab plane, 87° apart.", "Up to 8 eV, the mean ε₂, smoothed by 0.1 eV, has peaks of 18 at 1.0 eV and 9.7 at 5.8 eV.", "Light of 589 nm lies above the direct gap, so the index there is the real part of a complex one, which we haven't tested and which can change fast with the wavelength. The mean index rises by 0.4511 from 656 to 486 nm, for an Abbe number of 2.8, which doesn't count, since the crystal absorbs at or near those wavelengths.", "The mean indices, the absorption, its onsets and the efficiency are from n and k averaged over the three principal polarisations, whose permittivities are the eigenvalues of the complex tensor. The electronic permittivity is the mean of those eigenvalues in the static limit, and so needn't be the mean index squared. At 589 nm the three polarisations have indices of 1.96, 1.97 and 2.90, and coefficients 4πk/λ of 16, 18 and 4.8 per μm. The principal polarisations aren't all linear here, so their indices differ from those of linear ones, which give the birefringence. The onsets that are given for single polarisations are for linear ones, which needn't be these. Where the polarisations differ much, a real film or powder can be far from their mean, depending on its grains' size and orientation.", "Sunlight (AM1.5G) offers 61.1 mA/cm² above the band gap of 0.68 eV, of which a film 500 nm thick on a mirror, with no reflection at its front, absorbs 52.8 by direct transitions. With only the radiative loss of a perfect absorber with that gap, a film's efficiency would be 19.4%. That is as uncertain as the absorption near the edge.", "The shift exceeds the gap that it corrects, so the strength of the absorption near the edge is uncertain. Where that absorption is strong, the index is uncertain too, even at long wavelengths. In a magnet one shift for all transitions is crude, and those within an ion's own shell, which colour many such crystals, are missing. With Tl and uranium, spin–orbit coupling could lower the edge by anything from almost nothing to about 1.2 eV, and no value from this spectrum is corrected for that. If p, d or f levels of Tl and uranium form a band edge, spin–orbit coupling mixes them, which can brighten a weak or forbidden transition, though not one that parity forbids, and can shrink the spread between polarisations. r²SCAN+rVV10 misplaces the f levels of uranium, so the transitions from or to them are unreliable.", "The remaining notes are on the crystal's structure and ground state.", "The magnetic order is undecided, since an order that lay near or below parallel spins in rougher runs has no final run on this structure."]}, "run_times": {"this_property": ["HSE06 single point with band energies, 3 runs (11 atoms, 3×3×3 k-mesh, bands at 8 k-points, spin-polarised): 13 to 23 min each on 16 vCPUs, summing to 53 min.", "PBEsol+U single point, 2 runs (11 atoms, 8 k-points, spin-polarised): 11 s to 2.9 min each on 4 vCPUs (AMD EPYC).", "PBEsol+U search for the lowest filling of the orbitals (11 atoms, 8 k-points, spin-polarised, light settings): 93 s on 4 vCPUs (AMD EPYC).", "r²SCAN+rVV10 single point with independent-particle optics, with its SCF unconverged (11 atoms, 144 k-points, 88 empty bands, spin-polarised): 4.0 min on 16 vCPUs (AMD EPYC).", "r²SCAN+rVV10 single point with independent-particle optics, 2 runs (11 atoms, 144 k-points, spin-polarised): 4.0 min (1 k-point for the optics, 44 empty bands) and 15 min (88 empty bands, k·p interpolation between the k-points) on 32 vCPUs (AMD EPYC).", "Together these used 26 vCPU-hours."]}}